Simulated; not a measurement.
{"formula": "KCu3Te2", "space_group": "C2/m", "property": "band gap under pressure", "method": {"name": "r²SCAN, from cells of slightly less and more volume with the shape and atoms relaxed, at 0 K", "program": "dft", "known_error": "In our tests of r²SCAN on nine mostly stiff crystals without moments, the gap's dE/d ln V was on average 1.0 eV from the measured one and its dE/dP 7 meV per GPa, though a soft crystal's error per GPa can be many times that."}, "notes": ["The slopes leave out spin–orbit coupling, which can change them.", "The remaining notes are on the crystal's structure and ground state.", "r²SCAN puts Cu's and Ag's filled d levels too high, so such a compound's gap is typically 0.6 to 1.1 eV too narrow, and can close."], "caution": "Some of these results are doubtful; see the notes after them.", "values": {"gap_slope_with_pressure_meV_per_GPa": 78.8, "gap_slope_with_log_volume_eV": -2.6, "least_direct_gap_slope_with_log_volume_eV": -2.77, "hydrostatic_bulk_modulus_GPa": 33.0}, "structure": {"cell": {"a": 16.455, "b": 4.233, "c": 8.694, "beta": 111.02}, "sites": [["K", "4i", 0.1312, 0, 0.0438], ["Cu", "4i", 0.0863, 0, 0.4147], ["Cu", "4i", 0.3004, 0, 0.5227], ["Cu", "4i", 0.4173, 0, 0.4094], ["Te", "4i", 0.2034, 0, 0.6993], ["Te", "4i", 0.4782, 0, 0.7513]], "relaxed_in": "r²SCAN", "starting_structure": "a measured one from the Crystallography Open Database"}, "ground_state": {"method": "r²SCAN", "program": "dft", "energy_above_hull_meV_per_atom": 20, "band_gap_eV": 0.88, "band_gap_with_spin_orbit_eV": 0.82, "magnetic_order": "none"}, "notes_on_the_results": {"notes": ["With 2% less and more volume (steps of 0.02 in ln V), and the shape and atoms relaxed, the pressure changes by +0.70 and −0.62 GPa, which is a bulk modulus of 33.0 GPa. Each 1% of volume changes a by 0.32%, b by 0.20% and c by 0.43%, and the angles too.", "The r²SCAN gap changes by +52 meV when squeezed and by −52 meV when stretched, so dE/d ln V is −2.60 eV and dE/dP is 78.8 meV per GPa.", "The least direct gap changes by +56 meV when squeezed and by −55 meV when stretched, so its dE/d ln V is −2.77 eV and its dE/dP is 84.1 meV per GPa.", "Its elastic constants didn't settle whether the structure is mechanically stable, and these results are for it with its symmetry kept."]}, "run_times": {"this_property": ["r²SCAN relaxation in a fixed cell, 7 runs (12 atoms, 144 k-points): from 12 s (1 step) to 25 s (5 steps) on 16 vCPUs (AMD EPYC), summing to 2.3 min.", "r²SCAN single point with band energies, 3 runs (12 atoms): from 10 s (96 k-points, bands at 45 k-points) to 11 s (96 k-points, bands at 46 k-points) on 16 vCPUs (AMD EPYC), summing to 31 s.", "Together these used 45 vCPU-minutes."]}}